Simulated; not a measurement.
{"formula": "BaAgScSe2S", "space_group": "Cmcm", "property": "electronic permittivity and Born charges", "method": {"name": "HSE06 perturbation theory, with the ions held, on the structure from r²SCAN", "program": "dft", "known_error": "In our tests of HSE06 on 19 crystals without moments, the electronic permittivity was typically 2% from the measured one, and at worst 35% too low."}, "notes": ["The indices and the reflectance, at normal incidence, hold well below the gap and above the vibrations, and the polarisability is by Clausius and Mossotti's relation. A single permittivity is a mean over directions, and the single index and the reflectance follow from the mean electronic permittivity. The principal indices are listed lowest first, and the birefringence is their spread.", "Tensors have x along a and y in the plane of a and b, and a Born tensor is that of the atom at its site's listed position, with a row for each direction of the field.", "The structure's stability wasn't tested in HSE06.", "The remaining notes are on the crystal's structure and ground state.", "r²SCAN puts Cu's and Ag's filled d levels too high, so such a compound's gap is typically 0.6 to 1.1 eV too narrow, and can close."], "caution": "Some of these results are doubtful; see the notes after them.", "values": {"electronic_permittivity": 6.71, "refractive_index": 2.59, "principal_refractive_indices": [2.48, 2.636, 2.654], "birefringence": 0.174, "reflectance_below_the_gap": 0.196, "electronic_polarisability_Å3_per_formula_unit": 23.0, "electronic_permittivity_tensor": [[7.04, 0, 0], [0, 6.15, 0], [0, 0, 6.95]], "born_charges_e": [{"site": "Ag", "mean": 0.51, "tensor": [[0.53, 0, 0], [0, 0.43, 0], [0, 0, 0.58]]}, {"site": "Ba", "mean": 2.96, "tensor": [[2.46, 0, 0], [0, 3.65, 0], [0, 0, 2.78]]}, {"site": "Sc", "mean": 3.85, "tensor": [[4.78, 0, 0], [0, 2.47, -0.03], [0, 0.12, 4.29]]}, {"site": "Se", "mean": -2.42, "tensor": [[-2.85, 0, 0], [0, -2.28, 0.14], [0, 0.25, -2.14]]}, {"site": "S", "mean": -2.47, "tensor": [[-2.07, 0, 0], [0, -1.98, 0], [0, 0, -3.36]]}]}, "structure": {"cell": {"a": 4.128, "b": 13.906, "c": 10.249}, "sites": [["Ag", "4c", 0, 0.47, 0.25], ["Ba", "4c", 0, 0.7429, 0.25], ["Sc", "4a", 0, 0, 0], ["Se", "8f", 0, 0.3674, 0.0411], ["S", "4c", 0, 0.0711, 0.25]], "relaxed_in": "r²SCAN", "starting_structure": "a calculated one from the Open Quantum Materials Database"}, "ground_state": {"method": "r²SCAN", "program": "dft", "energy_above_hull_meV_per_atom": 35, "magnetic_order": "none"}, "notes_on_the_results": {"notes": ["Those differ slightly, which adds to the error of any difference between the runs, and can by itself fail a check.", "The field's k-mesh was a little too coarse. So HSE06's response is corrected by two thirds of the change that r²SCAN shows from that mesh to a converged one, since HSE06's electronic permittivity changed by about that share in our tests. Uncorrected, the mean electronic permittivity is 6.56.", "Where the gap without exact exchange is narrow or closed, as it is here, HSE06's electronic permittivity can be far off."]}, "run_times": {"this_property": ["HSE06 single point (12 atoms, 20 k-points): 19 s on 16 vCPUs (AMD EPYC).", "HSE06 DFPT permittivity and Born charges with their ground state (12 atoms, 20 k-points): 16 min on 16 vCPUs (AMD EPYC).", "r²SCAN DFPT permittivity and Born charges with their ground state (12 atoms, 20 k-points): 2.2 min on 4 vCPUs (AMD EPYC).", "r²SCAN DFPT permittivity and Born charges with their ground state (12 atoms, 81 k-points, further k-points of its own for the field's response): 60 s on 16 vCPUs (AMD EPYC).", "Together these used 4.8 vCPU-hours."]}}